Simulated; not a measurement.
{"formula": "Sr2Pd6CuSi", "space_group": "C2/m", "property": "electric field gradients and quadrupole couplings", "method": {"name": "r²SCAN", "program": "our DFT code", "known_error": "In our tests on 74 crystals, 83 quadrupole couplings of various elements lay typically 10% from the measured ones, and within 25% four times in five, though small ones can be far off."}, "notes": ["The gradients are for atoms at rest. Vzz is the tensor's principal value of largest size. A coupling is the size of eQVzz/h, for the isotope's tabulated quadrupole moment Q (Stone, IAEA, INDC(NDS)-0833, 2021). A site's number counts its element's sites in the structure's order."], "caution": "Some of these results are doubtful; see the notes after them.", "values": {"sites": {"Sr": {"Vzz_1e21_V_per_m2": -0.55, "asymmetry": 0.27, "isotope": "87Sr", "quadrupole_coupling_size_MHz": 4.07, "highest_NQR_line_MHz": 0.674}, "Pd1": {"Vzz_1e21_V_per_m2": -8.43, "asymmetry": 0.55, "isotope": "105Pd", "quadrupole_coupling_size_MHz": 135, "highest_NQR_line_MHz": 38.3}, "Pd2": {"Vzz_1e21_V_per_m2": -10.0, "asymmetry": 0.43, "isotope": "105Pd", "quadrupole_coupling_size_MHz": 160, "highest_NQR_line_MHz": 46.3}, "Cu": {"Vzz_1e21_V_per_m2": -4.1, "asymmetry": 0.29, "Vzz_axis": "at 36° to its shortest bond (to Pd)", "isotope": "63Cu", "quadrupole_coupling_size_MHz": 21.8, "highest_NQR_line_MHz": 11.1}, "Si": {"Vzz_1e21_V_per_m2": -4.52, "asymmetry": 0.07}}}, "structure": {"cell": {"a": 11.66, "b": 5.576, "c": 8.019, "beta": 130.14}, "sites": [["Sr", "4i", 0.2653, 0, 0.8046], ["Pd", "4i", 0.2511, 0, 0.3847], ["Pd", "8j", 0.009, 0.2458, 0.2747], ["Cu", "2a", 0, 0, 0], ["Si", "2d", 0, 0.5, 0.5]], "relaxed_in": "r²SCAN", "starting_structure": "a calculated one from the Alexandria database"}, "ground_state": {"method": "r²SCAN", "program": "our DFT code", "energy_above_hull_meV_per_atom": 102, "magnetic_order": "none"}, "notes_on_the_results": {"notes": ["By Löwdin's projections, Cu's d orbitals hold 9.76 electrons, and dxy + dx²−y² − (dxz + dyz)/2 − dz² is +0.04, with z along the axis of Vzz. These counts move charge from anions to cations, so they compare only between sites with like neighbours, and to about 0.03 electron. A positive imbalance makes Vzz more positive, but uneven p orbitals, which aren't counted, often outweigh it.", "The gradient at Pd1 and Pd2 is what is left of large parts that cancel. In our repeats of gradients over 0.3 × 10²¹ V/m² that passed our other checks, our DFT code's and VASP's sizes differed by over a quarter at 3 of 36 sites of Pd and 12 of 55 of Pt.", "At Sr, Pd1, Pd2 and Si, a coarser mesh of k-points may change the gradient by up to a quarter, or by 0.04 × 10²¹ V/m² where it is small."]}, "run_times": {"this_property": ["Our DFT code, r²SCAN single point with electric field gradients, 2 runs (10 atoms): 38 s (1,008 k-points) and 66 s (2,025 k-points) on 16 vCPUs (Intel Xeon).", "Our DFT code, r²SCAN single point (10 atoms, 486 k-points): 19 s on 16 vCPUs (AMD EPYC).", "Together these used 33 vCPU-minutes."]}}